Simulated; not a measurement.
{"formula": "Li2HfAl9", "space_group": "P4/mmm", "property": "relaxed structure and formation energy", "method": {"name": "r²SCAN", "program": "dft", "known_error": "On alloys and other crystals with few anions or none in our tests, it missed measured formation enthalpies by 0.05 eV per atom and volumes by 1.5% on average. Its competing phases and elements may have used any of our builds. Put on one zero, their energies agreed within 0.13 meV per atom in nine of ten, but about one magnetic run in fifty ended in another state."}, "notes": ["A learned potential took the relaxation's first steps, and DFT finished it. No distortion of lower symmetry was looked for, except any that an order of spins or orbitals brings, so the crystal may be unstable against one.", "The values with spin–orbit coupling rest on a further run, with no atom moved. All the others leave it out.", "The hull is built from a list of measured and predicted phases of these elements, in the same method. Most of those were relaxed by a learned potential and then loosely by DFT, which in a few left the potential's cell as it was.", "In our tests the cohesive energies of 22 transition metals missed by 0.4 eV per atom on average, and a compound carries its elements' errors in proportion.", "The states at the Fermi level are averaged over about 0.1 eV.", "A label such as Al1 counts that element's sites, in the structure's order.", "The formation energy is relative to bcc Li, hcp Hf and fcc Al.", "Our list of phases has no other structure of this formula, so none was compared."], "structure": {"cell": {"a": 4.004, "c": 12.153}, "sites": [["Li", "2g", 0, 0, 0.3366], ["Hf", "1a", 0, 0, 0], ["Al", "1c", 0.5, 0.5, 0], ["Al", "2e", 0, 0.5, 0.5], ["Al", "2h", 0.5, 0.5, 0.3351], ["Al", "4i", 0, 0.5, 0.1731]], "relaxed_in": "r²SCAN", "before_relaxation": {"source": "a calculated one from the Alexandria database", "space_group": "P4/mmm", "cell": {"a": 4.031, "c": 12.227}, "sites": [["Li", "2g", 0, 0, 0.3365], ["Hf", "1a", 0, 0, 0], ["Al", "1c", 0.5, 0.5, 0], ["Al", "2e", 0, 0.5, 0.5], ["Al", "2h", 0.5, 0.5, 0.3348], ["Al", "4i", 0, 0.5, 0.1733]]}}, "values": {"formation_energy_eV_per_atom": -0.206, "energy_above_hull_meV_per_atom": 4, "cohesive_energy_eV_per_atom": 3.69, "band_gap_eV": 0.0, "states_at_fermi_level_per_eV_per_atom": 0.29, "unenhanced_sommerfeld_coefficient_mJ_per_K2_per_mol_of_atoms": 0.69, "density_g_per_cm3": 3.71, "volume_Å3_per_atom": 16.23, "magnetic_order": "none", "formation_energy_with_spin_orbit_eV_per_atom": -0.206, "band_gap_with_spin_orbit_eV": 0.0, "states_at_fermi_level_with_spin_orbit_per_eV_per_atom": 0.29, "dimensions_of_bonding": 3, "is_polar": false, "nearest_neighbours_Å": {"Al–Al": 2.81, "Li–Al": 2.82, "Hf–Al": 2.83}, "neighbours": {"Li": "12 Al (8 at 2.82 and 4 at 2.83 Å) [cuboctahedron]", "Hf": "12 Al (4 at 2.83 and 8 at 2.90 Å) [cuboctahedron]", "Al1": "4 Hf at 2.83 Å and 8 Al at 2.90 Å [cuboctahedron]", "Al2": "4 Li at 2.82 Å and 8 Al at 2.83 Å [cuboctahedron]", "Al3": "8 Al (4 at 2.81 and 4 at 2.83 Å) and 4 Li at 2.83 Å [cuboctahedron]", "Al4": "8 Al (2 at 2.81, 4 at 2.83 and 2 at 2.90 Å), 2 Li at 2.82 Å and 2 Hf at 2.90 Å [cuboctahedron]"}, "shortest_distances_of_other_pairs_Å": {"Li–Li": 3.97}, "lowest_mixture_of_other_formulas": [{"formula": "HfAl3", "space_group": "I4/mmm", "share_of_atoms": 0.333, "formation_energy_eV_per_atom": -0.439, "structure_is_from": "the Materials Project"}, {"formula": "LiAl", "space_group": "Fd-3m", "share_of_atoms": 0.333, "formation_energy_eV_per_atom": -0.193, "structure_is_from": "the Materials Project"}, {"formula": "Al", "share_of_atoms": 0.333}], "energy_above_that_mixture_meV_per_atom": 4}, "notes_on_the_results": {"notes": ["The relaxed crystal is itself among the listed phases, one from Alexandria.", "No moments survive from a start with parallel spins."]}, "run_times": {"relaxation_and_ground_state": ["The learned potential PET-MAD, first guess at the structure, which DFT may not use (12 atoms): 15 s on 4 vCPUs (Intel Xeon).", "r²SCAN single point, 4 runs (12 atoms): from 8 s (243 k-points, light settings) to 24 s (486 k-points) on 4 vCPUs (Intel Xeon), summing to 57 s.", "r²SCAN relaxation, 2 runs (12 atoms, 4 steps): 11 s (196 k-points) and 17 s (486 k-points) on 16 vCPUs (Intel Xeon).", "r²SCAN single point with band energies (12 atoms, 256 k-points, bands at 115 k-points): 8 s on 16 vCPUs (Intel Xeon).", "r²SCAN single point with density of states (12 atoms, 147 k-points, 1,176-point k-mesh for the density of states): 10 s on 16 vCPUs (Intel Xeon).", "r²SCAN+SOC single point with density of states (12 atoms, 147 k-points, 1,176-point k-mesh for the density of states): 20 s on 16 vCPUs (Intel Xeon).", "Together these used 22 vCPU-minutes."]}}